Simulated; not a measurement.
{"formula": "ScInCrCl6", "space_group": "C2", "property": "magnetic ground state among collinear orders", "method": {"name": "r²SCAN+U+rVV10 (U = 1 eV on Cr)", "program": "dft", "known_error": "On oxides and halides with a U in our tests, it told rightly whether a magnet has a net moment or is an antiferromagnet in 158 of 184, missed measured ordered moments by 0.3 μB on average, and gave an order to 10 of 11 that really have none. Its competing phases and elements may have used any of our builds. Put on one zero, their energies agreed within 0.13 meV per atom in nine of ten, but about one magnetic run in fifty ended in another state."}, "notes": ["The moments are spins alone, and a site's is that within a sphere whose radius is about 0.4 of its atom's shortest bond.", "In our tests on five chlorides and bromides, the gap in r²SCAN with a U was up to 1.5 eV too narrow."], "caution": "Some of these results are doubtful; see the notes after them.", "structure": {"cell": {"a": 6.696, "b": 10.919, "c": 6.802, "beta": 92.97}, "sites": [["Sc", "2a", 0, 0, 0], ["In", "2b", 0, 0.6694, 0.5], ["Cr", "2a", 0, 0.3389, 0], ["Cl", "4c", 0.1231, 0.1777, 0.2126], ["Cl", "4c", 0.1728, 0.8606, 0.2315], ["Cl", "4c", 0.1877, 0.491, 0.1906]], "relaxed_in": "r²SCAN+U+rVV10 (U = 1 eV on Cr)", "starting_structure": "a calculated one from the Alexandria database"}, "values": {"magnetic_order": "ferromagnetic", "kind_of_order_is_decided_in_this_method": false, "net_moment_μB_per_formula_unit": 4.0, "magnetisation_T": 0.19, "site_moments_μB": {"Cr": 3.45}, "list_of_orders": [{"order": "parallel spins", "energy_meV_per_magnetic_atom": 0}, {"order": "spins opposed in none of the Cr–Cr pairs at 6.40 Å and all at 6.80 Å", "energy_meV_per_magnetic_atom": 0.1}, {"order": "spins opposed in half of the Cr–Cr pairs at 6.40 Å and none at 6.80 Å", "energy_meV_per_magnetic_atom": 0.4}, {"order": "spins opposed in all of the Cr–Cr pairs at 6.40 Å and none at 6.80 Å", "energy_meV_per_magnetic_atom": 0.6}]}, "ground_state": {"method": "r²SCAN+U+rVV10", "program": "dft", "energy_above_hull_meV_per_atom": 24}, "notes_on_the_results": {"notes": ["By their coarse meshes of k-points, the list's energies can be several meV off.", "The lowest orders that were compared lie within 1 meV per magnetic atom of each other, so in this method the crystal would order only below about 10 K, if at all, unless other pairs of spins couple more strongly.", "The magnetic order is undecided, since the lowest states are too close to rank with confidence. One of them has opposed spins and no net moment, and the values are for another.", "This is the lowest state found from six collinear starts. The list's distances and energies, per Cr, are from rougher runs with fewer k-points, on the structure relaxed from parallel spins. With the full k-points, and relaxed only where that promised a gain, the best other state lies 0.2 meV per Cr higher. The gap depends on the order: in r²SCAN+U+rVV10 and on the same k-points, another state, with opposed spins and no net moment, has a gap that is 0.10 eV wider. The list leaves out further states, from +0.6 up.", "The electrons with a U may settle in several states, and this is the lowest that a search found in this cell."]}}